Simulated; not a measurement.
{"formula": "PrP3O9", "space_group": "C222_1", "property": "surface energy and band edges", "of": {"face": "(0 0 1)", "terminations": ["half a plane of O, with O at 0.61 Å and PO3 at 1.53 Å beneath it as cut", "half a plane of O, with O at 0.61 Å and PO3 at 1.53 Å beneath it as cut"]}, "method": {"name": "r²SCAN on a slab, with HSE06 for the band edges that are marked so", "program": "our DFT code", "known_error": "In our tests on ten faces, ionisation energies were on average 0.4 eV off in HSE06 and 0.8 in r²SCAN, and up to 1.1 and 1.7 too low (MgO), and seven faces' affinities 0.3 and 0.4 eV off on average, and up to 0.9 and 1.2; the surface energy is untested."}, "notes": ["The cut parts groups that share a corner in the crystal, and leaves the bridging O on only one of them. Such a face may bond again in a way that wasn't found, and lie much lower.", "The band edges are the crystal's own, and leave out the face's states in the gap, which either side may hold.", "The cut leaves half of one plane on each side, and a face that ends in a whole plane can have very different values.", "The cut breaks 4.1 Pr–O (2.48 Å) and 2.1 P–O (1.60 Å) bonds per nm², for the two new faces together.", "The slab's two sides end in the same planes, but their atoms may lie differently, so its energy and stress are their means, and any pair of numbers has one for each.", "The band edges leave out the 4f levels of Pr, which may really lie in the gap and set the ionisation energy or the affinity.", "The slab is bare and stoichiometric. A learned potential (PET-OMat) chose its cut and starting positions, from which r²SCAN relaxed it, with its middle held. A reconstruction may have been missed.", "The remaining notes are on the crystal's structure and ground state.", "Pr is calculated as trivalent, with its 4f electrons held in the core, so their moment and levels are left out. Its PAW file is pslibrary's, regenerated with an added f projector that was set by agreement with VASP.", "Pr's filled 4f level can really lie above the anions' bands, and narrow the gap greatly.", "The gap in r²SCAN is usually too narrow, unless a real 4f level lies inside it."], "caution": "Some of these results are doubtful; see the notes after them.", "structure": {"cell": {"a": 8.601, "b": 11.269, "c": 7.361}, "sites": [["Pr", "4a", 0.1241, 0, 0], ["P", "4a", 0.7482, 0, 0], ["P", "8c", 0.009, 0.3259, 0.5475], ["O", "4b", 0, 0.6233, 0.25], ["O", "8c", 0.0213, 0.1968, 0.9583], ["O", "8c", 0.1387, 0.3914, 0.0421], ["O", "8c", 0.1527, 0.3731, 0.4631], ["O", "8c", 0.1539, 0.0196, 0.3333]], "relaxed_in": "r²SCAN", "starting_structure": "a measured one from the Crystallography Open Database", "slab": {"atoms": 156, "thickness_A": 22.1, "surface_cell": {"a": 7.09, "b": 14.08, "gamma": 103.8}}}, "values": {"mean_surface_energy_J_per_m2": 0.85, "ionisation_energy_eV": [7.84, 7.65], "electron_affinity_eV": [1.56, 1.36], "ionisation_energy_hse06_eV": [8.7, 8.51], "electron_affinity_hse06_eV": [1.23, 1.04], "filled_surface_states_above_valence_top_eV": 1.14, "empty_surface_states_below_conduction_bottom_eV": 2.6, "mean_tensile_surface_stress_averaged_over_directions_N_per_m": 0.8, "outer_atoms_move_out_from_slab_middle_A": [{"O": -0.53}, {"O": -0.53}]}, "ground_state": {"method": "r²SCAN", "program": "our DFT code", "energy_above_hull_meV_per_atom": 0, "magnetic_order_without_4f_moments": "none"}, "notes_on_the_results": {"notes": ["Relaxing moves O atoms by up to 1.9 Å, so the values are of a face that has rearranged, and may no longer end as it was cut.", "The face's states suggest that broken P–O bonds are left dangling, and a face that rebonds can have a far lower energy and other band edges.", "The gap is wider than any in our tests, so the band edges may be off by more than in those.", "The surface stress isn't converged with thickness: a thinner slab gives 0.6 N/m.", "Another cut of this face, which the learned potential puts about as low or lower, wasn't calculated to the end or failed a check.", "The remaining notes are on the crystal's structure and ground state.", "Learned potentials relaxed some other structures of this formula and put them higher, and DFT didn't calculate them, so one may still be lower."]}, "run_times": {"this_property": ["The learned potential PET-OMat, first guess at the structure, which DFT may not use (26 atoms): 14 s on 4 vCPUs (Intel Xeon).", "The learned potential PET-OMat, screening and relaxations of candidate slabs, 4 runs: from 7.5 min (at most 200 atoms, 1 face) to 14 min (at most 128 atoms, 12 faces) on 16 vCPUs (AMD EPYC), summing to 39 min.", "Our DFT code, r²SCAN relaxation in a fixed cell, 7 runs (cell with vacuum): from 31 s (52 atoms, 6 k-points, 7 steps) to 5.7 min (156 atoms, 6 k-points, 16 steps) on 16 vCPUs (AMD EPYC), summing to 13 min.", "Our DFT code, r²SCAN single point, 13 runs: from 17 s (52 atoms, 9 k-points, cell with vacuum) to 8.4 min (156 atoms, 32 k-points, cell with vacuum) on 16 vCPUs (AMD EPYC), summing to 18 min.", "Our DFT code, r²SCAN single point, 5 runs: from 18 s (26 atoms, 36 k-points) to 38 s (52 atoms, 4 k-points, cell with vacuum) on 4 vCPUs (AMD EPYC), summing to 2.2 min.", "Our DFT code, r²SCAN single point with band energies, 3 runs (cell with vacuum): from 41 s (78 atoms, 9 k-points, bands at 16 k-points) to 3.7 min (156 atoms, 6 k-points, bands at 17 k-points) on 16 vCPUs (AMD EPYC), summing to 5.3 min.", "Our DFT code, r²SCAN single point with band energies (26 atoms, 3×3×3 k-mesh, bands at 1 k-point): 14 s on 4 vCPUs (AMD EPYC).", "Our DFT code, HSE06 single point with band energies (26 atoms, 3×3×3 k-mesh, bands at 4 k-points): 2.1 min on 16 vCPUs (AMD EPYC).", "Our DFT code, HSE06 single point, 3 runs (cell with vacuum): from 10 min (52 atoms, 4 k-points) to 23 min (104 atoms, 2 k-points) on 16 vCPUs (AMD EPYC), summing to 46 min.", "Together these used 33 vCPU-hours.", "These runs were for 4 cuts of its faces together."]}}